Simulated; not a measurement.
{"formula": "GdOI", "space_group": "P4/nmm", "property": "band gap", "method": {"name": "HSE06, without phonons or spin–orbit coupling, but for the values that name the coupling", "program": "dft", "known_error": "In our tests on crystals other than halides to which it gave 4 to 6 eV, HSE06 missed 14 measured band gaps by 0.4 eV on average, nearly always too narrow, and 28 edges of absorption by as much, either way."}, "notes": ["HSE06's band edges were sought on its k-mesh, at points where the ground state's bands lie at or near their edges, and where its own levels pointed to a narrower gap. So a place that symmetry doesn't fix is usually taken from those bands, and is only rough.", "That is with the moments along c, and is only an estimate, since a magnet's band edges may be other states in the two methods.", "Coordinates of k are in the reciprocal axes of the conventional cell.", "The remaining notes are on the crystal's structure and ground state.", "r²SCAN+rVV10 can choose the wrong magnetic order, or give one to a crystal that really has none."], "caution": "The crystal's structure or ground state is in some doubt; see the notes after the results.", "values": {"band_gap_eV": 4.51, "gap_type": "indirect", "valence_top_at": "near k = (0.29, 0, 0)", "conduction_bottom_at": "M", "least_direct_gap_eV": 4.69, "least_direct_gap_at": "Γ", "band_gap_with_spin_orbit_eV": 4.17}, "structure": {"origin_choice": 2, "cell": {"a": 3.964, "c": 9.193}, "sites": [["Gd", "2c", 0.25, 0.25, 0.122], ["O", "2a", 0.75, 0.25, 0], ["I", "2c", 0.25, 0.25, 0.6741]], "relaxed_in": "r²SCAN+rVV10", "starting_structure": "a calculated one from the Alexandria database"}, "ground_state": {"method": "r²SCAN+rVV10", "program": "dft", "energy_above_hull_meV_per_atom": 0, "band_gap_eV": 3.5, "band_gap_with_spin_orbit_eV": 3.16, "magnetic_order": "antiferromagnetic"}, "notes_on_the_results": {"notes": ["The gap with spin–orbit coupling is HSE06's, less the 0.34 eV that the coupling takes from the gap in r²SCAN+rVV10 on this structure.", "The remaining notes are on the crystal's structure and ground state.", "Learned potentials relaxed some other structures of this formula and put them higher, and DFT didn't calculate them, so one may still be lower."]}, "run_times": {"this_property": ["HSE06 single point with band energies (6 atoms, 36 k-points, bands at 7 k-points, spin-polarised): 29 s on 16 vCPUs (Intel Xeon)."]}}